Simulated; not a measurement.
{"formula": "TiO2", "space_group": "I4_1/amd", "property": "a dopant's or impurity's charge states, levels and formation energy", "of": {"defect": "Cl on O's site"}, "series": ["Guests on O's site in TiO2 (I4_1/amd)", "Cl on O's site in different crystals"], "results": {"r²SCAN": {"method": {"name": "r²SCAN supercell at one k-point, searched from several starting structures in PBEsol, corrected for its size, and set against HSE06's band edges, with the energies of the states that are stable or nearly so from a larger supercell of 144 atoms", "program": "VASP 6.6.1 for the supercells and the alignment of the band edges, and our DFT code for the host's permittivities, gap in HSE06 and competing phases, with our own scripts for the search, the relaxations and the size correction", "known_error": "As it's run here, 16 levels of single donors were 0.12 eV from measured ones on average, or 39% of their mean depth. It gave no value for 4 more, which may be the harder ones. The tests of the method as it's run here weren't blind: the calculation, and our rules for which values count, were refined after results on those cases had been seen, though nothing was fitted to them. With earlier builds and no larger supercell, a blind test missed our pass mark on 20 donors, whose depths were 0.15 eV from measured ones on average (75% of the mean depth). Formation energies were checked only for 8 interstitial 3d metals in Si, and were 0.43 eV (16%) from measured ones on average, and mostly too low.", "formation_energies": "They are VASP's, all lowered by 0.20 eV, which is our DFT code's difference from it on single points at a charge of +1, each with its own elements. That is because VASP's PAW files here are lighter."}, "values": {"host_band_gap_in_HSE06_eV": 3.63, "stable_charges": [1, 0], "further_charges_may_be_stable": true, "transition_levels": [{"charges": "+1/0", "rests_on": "a hydrogen-like model with r²SCAN's band mass", "above_valence_band_eV": 3.63, "below_conduction_band_eV": 0.0, "kind": "shallow donor"}], "formation_energy_with_fermi_level_at_valence_band_top_eV": {"+1": -1.84, "0": 1.79}, "formation_energy_with_fermi_level_in_mid_gap_eV": -0.02, "growth_for_these_energies": {"favours_the_defect": "most", "chemical_potentials_from_elements_at_0_K_eV": {"Cl": -1.9, "O": -3.99}, "in_equilibrium_with": ["solid TiCl₃ from the Materials Project", "solid Ti₅O₉"]}}, "bader_charges": {"method": "Bader's partition of r²SCAN's density in our DFT code, on VASP's structures and spins, in units of e. They are usually much smaller than formal charges.", "by_the_cell's_charge": {"+1": {"guest": -0.61, "atom_that_it_replaces": -1.19, "nearest_neighbours": [{"element": "Ti", "count": 3, "mean_charge": 2.32, "in_the_perfect_crystal": 2.37}, {"element": "O", "count": 4, "mean_charge": -1.18, "in_the_perfect_crystal": -1.19}]}}}, "second_code": {"method": "Our DFT code repeated the stable states in r²SCAN as single points on VASP's structures and spins, with its own PAW files and its own energies of the elements. It then searched each for a lower electronic state, with the spin free and the atoms held. The structures, the band edges, any change in a larger supercell and any hydrogen-like estimate are taken from the first calculation, so those aren't checked.", "formation_energy_from_the_elements_in_mid_gap": {"VASP_eV": 2.27, "dft_eV": 2.08, "difference_as_percent": -8.7}, "search_by_charge": {"+1": "It found no state more than 0.05 eV lower."}}}, "HSE06": {"method": {"name": "HSE06 supercell at one k-point, with the atoms relaxed from where r²SCAN left them after a search in PBEsol, and also from where the other hybrid did, and corrected for its size, with r²SCAN's changes of energy in a larger supercell of 144 atoms", "program": "Our DFT code, after the semilocal runs in VASP 6.6.1, with our own scripts for the search, the relaxations and the size correction", "known_error": "As it's run here, 19 levels of single donors were 0.10 eV from measured ones on average, or 32% of their mean depth. It gave no value for 1 more, which may be the harder ones. The tests of the method as it's run here weren't blind: the calculation, and our rules for which values count, were refined after results on those cases had been seen, though nothing was fitted to them. With an earlier build of VASP, no larger supercell and the atoms held, a blind test missed our pass mark on 20 donors, whose depths were 0.13 eV from measured ones on average (59% of the mean depth)."}, "values": {"host_band_gap_eV": 3.67, "stable_charges": [1, 0], "further_charges_may_be_stable": true, "transition_levels": [{"charges": "+1/0", "rests_on": "a hydrogen-like model with r²SCAN's band mass", "above_valence_band_eV": 3.67, "below_conduction_band_eV": 0.0, "kind": "shallow donor"}]}}, "DD-RSH-CAM": {"method": {"name": "DD-RSH-CAM supercell at one k-point, with the atoms relaxed from where r²SCAN left them after a search in PBEsol, and corrected for its size, with r²SCAN's changes of energy in a larger supercell of 144 atoms", "program": "Our DFT code, after the semilocal runs in VASP 6.6.1, with our own scripts for the search, the relaxations and the size correction", "known_error": "As it's run here, 20 levels of single donors were 0.15 eV from measured ones on average, or 50% of their mean depth, and mostly too deep. The tests of the method as it's run here weren't blind: the calculation, and our rules for which values count, were refined after results on those cases had been seen, though nothing was fitted to them. With an earlier build of VASP, no larger supercell and the atoms held, a blind test missed our pass mark on 17 donors, whose depths were 0.19 eV from measured ones on average (79% of the mean depth)."}, "values": {"host_band_gap_eV": 4.66, "stable_charges": [1, 0], "further_charges_may_be_stable": true, "transition_levels": [{"charges": "+1/0", "above_valence_band_eV": 4.35, "below_conduction_band_eV": 0.31}], "capture_of_a_carrier": {"charge_before": 0, "captures": "hole", "zero_phonon_line_eV": 4.35, "relaxation_energy_eV": 0.94, "mean_phonon_energy_meV": 92, "huang_rhys_factor": 10.2, "classical_barrier_to_nonradiative_capture_eV": 3.1, "emission_peak_if_radiative_eV": 3.41, "emission_width_at_300_K_eV": 0.71}}}}, "agreement": "The functionals r²SCAN, HSE06 and DD-RSH-CAM agree that this defect can turn positive (a donor level), and that it is stable at a charge of +1 and 0. A level counts here however deep it is, and needn't dope the crystal. Further charges may be stable in each. The one level that can be compared is (+1/0): r²SCAN, HSE06 and DD-RSH-CAM put it 100%, 100% and 93% of the way up their gaps, and differ by 7% of the gap. In r²SCAN and HSE06 it is taken as shallow, with a hydrogen-like model's depth. These results aren't independent: the hybrids start from r²SCAN's structures and spins, or from each other's, and try no other charge, and r²SCAN takes HSE06's band edges.", "formation_energy_from_the_elements_in_mid_gap": {"about": "The guest comes from its element at 0 K, and any atom that it replaces returns to its own, so no compound limits their chemical potentials. The Fermi level is in the middle of HSE06's gap, and each method has its own lowest charge there. The elements have r²SCAN's structures and magnetic orders in each method, but for weak moments and moves worth under 0.05 eV, and any change that r²SCAN found in a larger supercell is added in each. Unless it's noted otherwise, the r²SCAN and rev-vdW-DF2 values are VASP's, shifted by our DFT code's difference from it on single points in r²SCAN. The HSE06 value comes from the same code and supercells as its levels, with no dispersion forces. The rev-vdW-DF2 value comes from single points in VASP on r²SCAN's structures and spins, at each charge within 0.5 eV of the lowest in r²SCAN. HSE06's and rev-vdW-DF2's formation energies haven't been checked against measurements.", "r²SCAN": {"program": "VASP, shifted towards our DFT code", "charge": 1, "energy_eV": 2.08}, "HSE06": {"program": "our DFT code", "charge": 1, "energy_eV": 1.95, "by_charge_with_fermi_level_at_valence_band_top_eV": {"+1": 0.12}}, "rev-vdW-DF2": {"program": "VASP, shifted towards our DFT code", "charge": 1, "energy_eV": 2.0}, "agreement": {"on_the_sign": "they agree", "spread_eV": 0.13, "spread_as_percent_of_the_mean_size": 6}}, "explaining_quantities": {"about": "These are for the first supercell, and the charges that came out stable, except those whose energy is only an estimate. Each functional relaxes from the last one's structure, and stops once it's predicted to gain under 8 meV more (16 in r²SCAN, after its first step), so distances may be a few hundredths of an Å off its own minimum, or still the last one's. One k-point can split bonds that should be equal, by as much as 6% for a soft centre in a narrow gap, and so a splitting of that size doesn't show a real distortion. A guest's move off its site may be false too. Orbitals are Kohn–Sham ones at the supercell's one k-point, which misses the band edges, and count from that functional's own valence-band top with no correction for the cell's charge, so they aren't transition levels. The nearest atoms needn't all be bonded.", "host_band_edges_on_r²SCAN's_structure_with_the_mean_potentials_aligned": {"r²SCAN": {"valence_band_top_eV": 0.0, "conduction_band_bottom_eV": 2.51}, "HSE06": {"valence_band_top_eV": -0.63, "conduction_band_bottom_eV": 3.0}}, "host_static_permittivity_in_r²SCAN_principal_values": [27.2, 58.1, 58.1], "r²SCAN": {"moments_and_shares": "within VASP's atomic spheres", "nearest_atoms_of_the_replaced_atom_Å": {"Ti": [1.93, 1.93, 1.99]}, "by_charge": {"+1": {"no_atom_moved_in_this_functional": true, "nearest_atoms_Å": {"Ti": [2.32, 2.32, 2.46], "O": [2.6, 2.62, 2.68, 2.69]}, "guest_off_its_site_Å": 0.72, "largest_move_of_a_host_atom_Å": 0.34, "the_cell's_moment_μB": 0, "highest_filled_orbital": {"eV": -0.1, "percent_on_the_guest": 2}, "lowest_empty_orbital": {"eV": 2.95, "percent_on_the_guest": 0}}}}, "HSE06": {"moments_and_shares": "Hirshfeld's and Voronoi's, in our DFT code", "nearest_atoms_of_the_replaced_atom_Å": {"Ti": [1.93, 1.94, 1.98]}, "by_charge": {"+1": {"nearest_atoms_Å": {"Ti": [2.32, 2.32, 2.46], "O": [2.62, 2.64, 2.68, 2.68]}, "guest_off_its_site_Å": 0.68, "largest_move_of_a_host_atom_Å": 0.34, "the_cell's_moment_μB": 0, "highest_filled_orbital": {"eV": -0.09, "percent_on_the_guest": 4}, "lowest_empty_orbital": {"eV": 4.17, "percent_on_the_guest": 0}}}}, "DD-RSH-CAM": {"moments_and_shares": "Hirshfeld's and Voronoi's, in our DFT code", "nearest_atoms_of_the_replaced_atom_Å": {"Ti": [1.94, 1.94, 1.97]}, "by_charge": {"+1": {"nearest_atoms_Å": {"Ti": [2.32, 2.32, 2.45], "O": [2.62, 2.63, 2.66, 2.66]}, "guest_off_its_site_Å": 0.63, "largest_move_of_a_host_atom_Å": 0.36, "the_cell's_moment_μB": 0, "highest_filled_orbital": {"eV": -0.06, "percent_on_the_guest": 13}, "lowest_empty_orbital": {"eV": 5.14, "percent_on_the_guest": 0}}, "0": {"nearest_atoms_Å": {"Ti": [2.3, 2.3, 2.45], "O": [2.66, 2.66, 2.66, 2.68]}, "guest_off_its_site_Å": 0.51, "largest_move_of_a_host_atom_Å": 0.37, "the_cell's_moment_μB": 1, "moment_on_the_guest_μB": 0.0, "highest_filled_orbital": {"eV": 2.84, "percent_on_the_guest": 0}, "lowest_empty_orbital": {"eV": 5.2, "percent_on_the_guest": 0}}}}}, "structure": {"host": {"relaxed_in": "r²SCAN", "relaxed_by": "our DFT code", "origin_choice": 2, "cell": {"a": 3.778, "c": 9.58}, "sites": [["Ti", "4a", 0, 0.75, 0.125], ["O", "8e", 0, 0.25, 0.0823]], "starting_structure": "a measured one from the Crystallography Open Database"}, "defect_in_r²SCAN": {"supercell_vectors_Å": [[0.0, 0.0, 9.58], [-7.555, 7.555, 0.0], [-9.444, -1.889, 4.79]], "the_16_nearest_atoms_from_the_guest_by_charge_Å": {"+1": [["Ti", 0.72, -2.19, 0.2], ["Ti", 0.71, 2.2, 0.21], ["Ti", 0.68, 0.0, -2.36], ["O", -1.26, -2.21, 0.58], ["O", -1.25, 2.22, 0.58], ["O", 0.71, 1.89, -1.77], ["O", 0.71, -1.89, -1.77], ["O", 0.68, 1.95, 2.14], ["O", -1.23, 0.0, -2.72], ["O", -2.99, 0.0, -0.25], ["O", 0.68, -1.98, 2.14], ["O", -1.16, 0.01, 2.89], ["O", 2.55, 1.85, 0.54], ["O", 2.54, -1.85, 0.53], ["Ti", -1.23, -1.9, 2.5], ["Ti", -1.23, 1.92, 2.52]]}}}, "notes": {"on all the methods": ["Charges from +1 to −1 were calculated, in a supercell of 72 atoms whose images lie 9.6 Å apart. There, at one mean-value k-point, away from Γ, VASP relaxed 23 defect structures with PBEsol, and then, with r²SCAN, the best at each charge that the defect held. A relaxation stops, often at its first step in the second functional, once it is predicted to gain under 4 meV more in the first or 8 meV in the second (16 after its first step), and that gain is counted. One that runs out of steps may have up to 50 meV left. The size correction (after Kumagai and Oba) uses a static permittivity of 27 to 58 by axis. Of the structures in PBEsol, 12 began from random distortions, at a charge of +1. Where PBEsol left other forms near the best there, the lowest few were relaxed in r²SCAN too. That stage found no clearly lower state that is counted.", "At a charge of −1 the extra electrons spread widely from each of the search's usual starting structures that settled in PBEsol, whose conduction band lies too low. So four distorted starting structures were relaxed again at a k-point where that band lies 0.21 eV higher. None gave a settled structure with those electrons localised in the gap. A DX centre isn't ruled out.", "Only the nearest neighbours are listed, so longer bonds may be left out.", "Every value leaves out spin–orbit coupling, which in r²SCAN hardly changes the host's gap.", "The host was relaxed with its symmetry kept. On a coarser k-mesh that both codes took, VASP's gap with the supercell's PAW files differs from our DFT code's in HSE06 by −0.082 eV (−2.3%), and in DD-RSH-CAM by −0.095 eV (−2.1%). The conduction-band bottom is set by our DFT code's gap, so depths below it from VASP's cells would change by as much against VASP's own.", "DD-RSH-CAM's share of exact exchange comes from the electronic permittivity in r²SCAN, and wasn't made self-consistent. Fitted to the screening in the random-phase approximation on r²SCAN's bands, its inverse range is 1.39 Å⁻¹.", "The search can still miss a lower structure. In 91 settled defects of a random sample, twelve further random starting structures at each charge that they held lowered the least energy at some Fermi level by over 0.1 eV in 11, in r²SCAN's first supercell. The median of those falls was 0.4 eV (17% of the gap), and the largest 1.9 eV. Counting unstable charges too, 27 of 424 states fell by over 0.1 eV. This record's values include no such further random structures.", "To scale any error here, 0.1 eV is 2.8% of this crystal's gap in HSE06. The tests and other runs of ours that the methods' notes cite mostly used earlier builds of the programs."], "on r²SCAN": ["Aligned by the mean electrostatic potential, HSE06's valence-band top lies 0.63 eV below r²SCAN's, and its conduction-band bottom 0.49 eV above r²SCAN's, whose gap is 2.51 eV with the supercell's settings. Unless it is said below, a deep level stays put while those edges move, so its depth changes by that edge's shift.", "With r²SCAN, VASP also relaxed the states that are stable or nearly so in a larger supercell, of 144 atoms whose images lie 12.2 Å apart, and corrected them likewise. That changed their energies by +0.03 eV at +1. The results include those changes, while the structures are the first cell's. Any other charge takes the change of the nearest one that was repeated. Counting from the valence-band top, the first cell alone gave (+1/0) shallow, under 0.01 eV from the conduction-band bottom by a hydrogen-like model.", "The level (+1/0) is shallow: no deeper state of its electron was found by a search that began in PBEsol, and a hydrogen-like model with a calculated band mass of 0.63 free-electron masses binds it by under 0.01 eV.", "At a charge of +1, it has 3 Ti at 2.32 to 2.46 Å and 4 O at 2.60 to 2.69 Å, where O had 3 Ti at 1.93 to 1.99 Å and 4 O at 2.46 to 2.79 Å, and lies 0.7 Å off the site.", "Cl₂ and O₂ are taken as no richer than at 1000 K and 1 bar, and all else is at 0 K. With the Fermi level less than 1.84 eV above the valence-band top its energy is below zero, so it would form until it had pushed the Fermi level back.", "The supercell's shape and volume were held, and the strain around this Cl reaches its images, so the formation energies may be too high or too low.", "In such a compound of Ti, HSE06's gap may be too wide as well as too narrow, and the levels' depths err with it. The edges' error also passes into the formation energies of charged states, and of those with a shallow or localised carrier.", "The chemical potentials rest on energies at 0 K in r²SCAN, by our DFT code, of the elements, the host and any competing phases, each relaxed within its symmetry and searched for lower magnetic states in small cells. Those phases were picked from lists of known and predicted crystals by earlier calculations and learned potentials' estimates, so one may have been missed. Unmeasured cells that seem to be only the host with a little of the guest weren't counted."], "on HSE06": ["Our DFT code then relaxed the perfect cell and three of the defect's structures in HSE06, on the same lattice. The perfect cell's atoms moved by up to 0.01 Å, which gained 0.06 eV, and the defect's structures were given the same moves beforehand. The valence-band top and the gap of 3.67 eV are HSE06's by our DFT code for the crystal's own cell, whose atoms were relaxed likewise, but on a k-mesh and with its symmetry kept. That widened the gap by 0.04 eV.", "At each structure's end our DFT code searched for a lower electronic state, with the net spin free. The atoms were held in that search, so it can miss a state that is lower only once they have moved. For the states that count it found none more than 0.03 eV lower.", "At a charge of 0 the defect was also relaxed from the structure and spin that it has in DD-RSH-CAM, which gave no clearly lower state that it holds tightly.", "With r²SCAN, VASP also relaxed the states that are stable or nearly so in a larger supercell, of 144 atoms whose images lie 12.2 Å apart, and corrected them likewise. That changed their energies by +0.03 eV at +1. HSE06 wasn't run in that cell, and its energies at those charges are given the same changes. Any other charge takes the change of the nearest one that was repeated.", "As the Fermi level rises through the gap, the defect's charge goes from +1 to 0. (+1/0) is shallow: no deeper state of its electron was found, and a hydrogen-like model with a calculated band mass of 0.63 free-electron masses binds it by under 0.01 eV. No negative state was found to be stable in the gap.", "Counting from the valence-band top, the study from r²SCAN's energies, in HSE06's gap of 3.63 eV on r²SCAN's structure, has (+1/0) shallow, under 0.01 eV from the conduction-band bottom by a hydrogen-like model.", "At a charge of +1, it has 3 Ti at 2.32 to 2.46 Å and 4 O at 2.62 to 2.68 Å, where O had 3 Ti at 1.94 to 1.97 Å and 4 O at 2.44 to 2.80 Å, and lies 0.7 Å off the site.", "In HSE06 some of the charge is in a band at a charge of 0, so that state is left out.", "The defect's own relaxation in HSE06 gained 0.03 eV at +1.", "These further numbers aren't settled. A state at a charge of 0 isn't counted, since some of the charge is in a band. If it is counted, then by HSE06's own states, at +1 and 0, (+1/0) lies 0.27 eV inside the conduction band. The energy of so spread an electron depends on the cell. At its one k-point, the perfect crystal's lowest empty level lies 0.46 eV above the conduction-band bottom, and the electron gains up to 0.16 eV by exchange with itself.", "A shallow level's depth isn't the hybrid's own, since the model takes the mass and permittivity that the study in r²SCAN used. In such a compound of Ti, HSE06's gap may be too wide as well as too narrow, and the levels' depths err with it."], "on DD-RSH-CAM": ["Our DFT code then relaxed the perfect cell and two of the defect's structures in DD-RSH-CAM, on the same lattice. The perfect cell's atoms moved by up to 0.02 Å, which gained 0.19 eV, and the defect's structures were given the same moves beforehand. The valence-band top and the gap of 4.66 eV are DD-RSH-CAM's by our DFT code for the crystal's own cell, whose atoms were relaxed likewise, but on a k-mesh and with its symmetry kept. That widened the gap by 0.09 eV. DD-RSH-CAM's share of exact exchange falls from 100% at short range to 17% at long range, which is the inverse of the crystal's electronic permittivity, and is half way between at 0.3 Å. Where a band edge is made of d levels whose shell isn't full, DD-RSH-CAM's gap can be far too wide: by 1 to 3 eV in the monoxides from MnO to NiO (Liu et al., 2020, J. Phys.: Condens. Matter 32, 015502). In our tests it is 0.7 eV too wide in TiO₂, whose shell is empty, and in LiCoO₂, whose cobalt has no moment, it is 6.5 eV where HSE06 gives 4.2.", "At each structure's end our DFT code searched for a lower electronic state, with the net spin free. The atoms were held in that search, so it can miss a state that is lower only once they have moved. For the states that count it found none more than 0.03 eV lower.", "With r²SCAN, VASP also relaxed the states that are stable or nearly so in a larger supercell, of 144 atoms whose images lie 12.2 Å apart, and corrected them likewise. That changed their energies by +0.03 eV at +1. DD-RSH-CAM wasn't run in that cell, and its energies at those charges are given the same changes. Any other charge takes the change of the nearest one that was repeated.", "As the Fermi level rises through the gap, the defect's charge goes from +1 to 0. (+1/0) lies 4.35 eV above the valence-band top and 0.31 eV below the conduction-band bottom. No negative state was found to be stable in the gap.", "Counting from the valence-band top, the study from r²SCAN's energies, in HSE06's gap of 3.6 eV, has (+1/0) shallow, under 0.01 eV from the conduction-band bottom by a hydrogen-like model.", "At a charge of +1, it has 3 Ti at 2.32 to 2.45 Å and 4 O at 2.62 to 2.66 Å, where O had 3 Ti at 1.94 to 1.96 Å and 4 O at 2.43 to 2.81 Å, and lies 0.6 Å off the site. At a charge of 0, with one unpaired electron and 81% of the atoms' spin on one Ti, it has 3 Ti at 2.30 to 2.45 Å and 4 O at 2.66 Å, where O had 3 Ti at 1.94 to 1.96 Å and 4 O at 2.43 to 2.81 Å, and lies 0.5 Å off the site.", "The defect's own relaxation in DD-RSH-CAM gained 0.08 eV at +1 and 0.44 eV at 0.", "At a charge of 0 the defect can capture a hole from the valence-band top, which frees 4.35 eV. The atoms then move, by 1.5 amu^½ Å in mass-weighted distance, and give 0.94 eV to phonons, so the emission peaks at 3.41 eV. Of that relaxation, 0.28 eV is the correction for the cell's size, mostly for the ions' polarisation beyond it. The motion and its forces are only those within the cell. By the forces that set off that motion, the phonons' mean energy is 92 meV, and so the Huang–Rhys factor is 10. That makes the band 0.69 eV wide at half its height in the cold, and 0.71 eV at 300 K. The two states' parabolas cross 3.1 eV up, which is the classical barrier to capture without light. Any error in DD-RSH-CAM's gap passes into these energies. Stiff modes rule the phonons' mean energy, so the Huang–Rhys factor is a lower bound. This hybrid's light, as it's calculated here, wasn't checked against measurement."]}, "run_times": ["HSE06 single point, with a search for lower states, in our DFT code (72 atoms): 349 s on 8 vCPUs (AMD EPYC).", "HSE06 relaxation, with a search for lower states, in our DFT code (72 atoms): 170 s on 8 vCPUs (AMD EPYC).", "HSE06 band edges of the host in our DFT code (6 atoms): 8 s on 16 vCPUs (AMD EPYC).", "HSE06 relaxation of the host's own cell in our DFT code (6 atoms): 70 s on 8 vCPUs (Intel Xeon).", "HSE06 band edges of the host in our DFT code (6 atoms): 18 s on 8 vCPUs (AMD EPYC).", "HSE06 relaxation, with a search for lower states, in our DFT code, 3 runs (72 atoms): 19 to 38 s each on one H200.", "DD-RSH-CAM single point, with a search for lower states, in our DFT code (72 atoms): 396 s on 8 vCPUs (AMD EPYC).", "DD-RSH-CAM relaxation, with a search for lower states, in our DFT code (72 atoms): 197 s on 8 vCPUs (AMD EPYC).", "DD-RSH-CAM band edges of the host in our DFT code (6 atoms): 13 s on 16 vCPUs (AMD EPYC).", "DD-RSH-CAM relaxation of the host's own cell in our DFT code (6 atoms): 35 s on 8 vCPUs (AMD EPYC).", "DD-RSH-CAM band edges of the host in our DFT code (6 atoms): 32 s on 8 vCPUs (AMD EPYC).", "DD-RSH-CAM relaxation, with a search for lower states, in our DFT code, 2 runs (72 atoms): 25 to 64 s each on one H200.", "DD-RSH-CAM single point, with a search for lower states, in our DFT code (72 atoms): 12 s on one H200.", "HSE06 single point of a reference in our DFT code, 2 runs (2 atoms): 6 to 10 s each on 8 vCPUs (AMD EPYC).", "r²SCAN single point, with a search for lower states, in our DFT code, 2 runs (72 atoms): 30 to 46 s each on 8 vCPUs (AMD EPYC).", "r²SCAN single point of a reference in our DFT code, 2 runs (2 atoms): 4 to 9 s each on 8 vCPUs (AMD EPYC)."]}